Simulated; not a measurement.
{"series": "Scattering at Rh(100), with adsorbed oxygen", "what_changes": "its amount", "about": "These values are gathered from the members' own records, and the series may have further members that aren't given here. A pair of members is compared in the methods that have both. The methods disagree on it if two put it in opposite orders, each by more than any stated margin, and it's otherwise too close to tell if one is within that margin. Signs are counted likewise. A percentage is null where the mean size is within the margin. Agreement between methods doesn't show that they're right.", "quantities": [{"quantity": "drift_lost", "methods_and_checks": ["Plane-wave PAW DFT in the DFT code gave the probabilities with which the face reflects each Bloch state at the Fermi level of a half-infinite crystal into each other one. Boltzmann's equation then gave what that costs a current along the face, with the crystal's own band velocities and one mean free path for all states. Nothing is fitted. Structures were relaxed in r²SCAN (with rVV10 under a sheet), in cells about 1 nm wide, but for steps and ordered layers. A learned potential first relaxed any defects and roughness, and annealed or melted any cover that was laid at random, which may have ordered. All methods share those structures. Faces and their endings were chosen by their geometry, and not by their energies. drift_lost is 0 for a face that keeps every electron's velocity along it, and 1 for a diffuse one, and it passes 1 where electrons are turned back. One minus it is the specularity that gives a thick film the same resistivity under Fuchs' boundary condition on this crystal's own Fermi surface. That isn't the one that the free-electron formula would fit, nor the share that keeps its wavevector. The added resistivity times the thickness is for one such face on a film that is much thicker than the mean free path, and doesn't depend on that path. Both are means over the current's directions in the face, unless one is named. A point defect's cross-section is the rise in drift_lost over the flat bare face's, times the area for each defect. The atoms are frozen. Left out are roughness on scales beyond the cell, any conduction by surface states or by a covering layer itself, collisions while an electron lingers at the face, and a thin film's own quantised bands. This method missed its lab check. The main method differed from 14 measured rises in resistivity of thin single-crystal films, of 6 elemental metals, by a factor of 1.8 on average (all too low), with a guessed roughness or cover and the other face diffuse. In the one magnet it was over fourfold too low. It differed from 12 measured effects of covering or roughening a face by a factor of 2.0 on average, and on differences between one metal's covers did hardly better than predicting none. Nearly all of those measurements are from one laboratory. No compound has a firm check. Earlier calculations of scattering at faces missed too. For adsorbates in eight small cells, a cutoff of 570 eV, a thicker slab and a denser self-consistent mesh each moved drift_lost by at most 1.5%, four times the summed k-points by at most 3% (but one bare face's by 7%), and a deeper and finer relaxation by at most 6%. Cells 1.5 times as wide moved it by at most 3% for four rough faces and by +13% for an oxidised one, and raised four lone adsorbates' cross-sections by 0 to 23%. A smearing of 0.2 eV can itself change a face's reflections. Quantum wave packets, in tight-binding models fitted to DFT, were run on wide unrelaxed films 4 to 10 nm thick, with a lifetime of 15 fs. Their rise over the bulk's resistivity was the following multiple of this model's for the same finite film: 1.07 to 1.4 for rough Cu(111) and Cu(100), 1.4 to 1.6 for rough Rh(111), 1.6 to 2.4 for rough Mo(100), 0.8 to 0.9 for flat Cu(111), 1.2 to 1.3 for flat Rh(111), and 1.6 to 1.9 for flat Mo(100). On flat Cu(100) they gave a rise of 2 to 4%, where this model gives under 0.5%."], "members": [{"member": "flat and bare", "r²SCAN": 0.409, "PBEsol": 0.38, "LAK": 0.44}, {"member": "one adsorbed O in the cell", "note": "It has one in each 116 Å².", "r²SCAN": 0.58, "PBEsol": 0.555, "LAK": 0.603}, {"member": "about 4 O atoms on each nm², laid at random and annealed", "note": "The two samples have the same energy within 5 meV, and are probably one ordered structure, so their mean isn't one over disorder.", "r²SCAN": 0.971, "PBEsol": 0.947, "LAK": 0.996}, {"member": "about 8 O atoms on each nm², laid at random and annealed", "r²SCAN": 0.947, "PBEsol": 0.941, "LAK": 0.95}, {"member": "about 16 O atoms on each nm², laid at random and annealed", "note": "Its two samples' drift_lost differs by 0.24.", "r²SCAN": 0.612, "PBEsol": 0.599, "LAK": 0.626}], "agreement": {"margin": 0.02, "all methods": {"on_each_member's_sign": {"agree": 5, "disagree": 0}, "on_each_pair's_order": {"agree": 9, "disagree": 0, "too_close_to_tell": 1}}, "PBEsol against r²SCAN": {"on_each_member's_sign": {"agree": 5, "disagree": 0}, "on_each_pair's_order": {"agree": 9, "disagree": 0, "too_close_to_tell": 1}, "mean_difference": -0.0194, "mean_absolute_difference_as_percent_of_the_mean_size": 2.8, "mean_absolute_difference_in_changes_between_members_as_percent_of_their_mean_size": 3.9}, "LAK against r²SCAN": {"on_each_member's_sign": {"agree": 5, "disagree": 0}, "on_each_pair's_order": {"agree": 10, "disagree": 0}, "mean_difference": 0.0192, "mean_absolute_difference_as_percent_of_the_mean_size": 2.7, "mean_absolute_difference_in_changes_between_members_as_percent_of_their_mean_size": 4.5}}}]}